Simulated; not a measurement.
{"property": "migration barrier of a dopant or an impurity", "host": "BN", "host_structure": "zinc-blende", "guest": "In", "defect": "interstitial In", "charge": 3, "unpaired_electrons": 0, "choice_of_charge": "A rough first look in r²SCAN tried the charges +3 and +1. This one was taken as the lowest of those over part of the gap. It needn't be the stable one at a given Fermi level.", "definition": "The highest point of the lowest path that was found on which the guest can travel without end in at least one direction, counted from the defect's lowest form (a form is a relaxed local minimum), at a fixed charge and spin. As for diffusion in equilibrium, the path needn't pass through that form, though a guest that starts there has to get out of it first. The guest may take a host atom's site while that atom stays beside it (within 3.3 Å for the lowest form, unless the path has a lower one, and about 4.7 Å on the way, or 0.3 Å more in the larger cell). It leaves out the energy to form the defect, and any trapping at others.", "method": "Plane-wave PAW DFT in our DFT code, on the host's r²SCAN lattice, with the supercell fixed and all atoms free. Forms were relaxed from many starts and joined by climbing-image elastic bands, in r²SCAN at 420 eV, in 128 sites with one mean-value k-point. The search then went on from its low forms and hops in 432 sites with the Γ point. In all it took 122 relaxations and 99 bands in r²SCAN. r²SCAN's barrier is from single points on the deciding structures, at 520 eV with one mean-value k-point. HSE06's adds to each of those the change from r²SCAN to HSE06 in the 128-site cell, where both relaxed the forms and the bands. HSE06 had no search of its own. The barrier has no spin polarisation. Single points at 420 eV, with the searches' k-points, then tested the lowest form and the highest saddle against r²SCAN's triplet and, if that lay under 2.5 eV above, against a start with opposite spins. Warnings about magnetism can come from those. A charged cell has a uniform background, and no correction, which would nearly cancel in a barrier. There is no zero-point, thermal, spin–orbit or added dispersion term.", "known_errors": "Against measured barriers of interstitials, r²SCAN missed 13 in covalent semiconductors, mostly silicon, by 0.11 eV on average (at worst 0.75 too low); 5 of H, Li and He in TiO₂, SnO₂ and In₂O₃ by 0.42 eV on average (at worst 1.15 too low); and 10 loosely measured ones, most in nitrides, by 0.43 eV on average (at worst 1.15 too low). HSE06 did about as well. None was of a halogen or in HfO₂, ZrO₂ or Al₂O₃, and a measured barrier can include trapping or be along a harder direction. The search can miss a lower form or path. A second one, with other random starts and twice the effort, moved 3 of 97 barriers by over 0.1 eV. VASP, on the same structures, came within 0.02 eV of 18 r²SCAN barriers of closed-shell defects in hosts with a gap, on average, and 0.11 at worst.", "doubts": ["Some of these results are doubtful; see the notes after them."], "migration_barrier_eV": {"r2SCAN": 4.78, "HSE06": 4.91}, "r2SCAN_barrier_is_for_travel": "in all three dimensions", "directions": {"about": "These are r²SCAN's as relaxed, and those by extent count from form A. Directions and planes are in the conventional cell, and stand for their equivalents, which together may span more dimensions than one path does. All but the lowest had a lighter search, and so are upper bounds.", "r2SCAN_barriers_by_extent_of_travel_eV": {"in all three dimensions": 4.79}, "if_it_never_rests_on_a_host_site": {"r2SCAN_barrier_eV": 1.51, "from_a_form_whose_r2SCAN_energy_is_eV": 4.05, "which_is": "In between the sites. Nearest to the guest are 3 N at 1.90 Å, 3 B at 2.07 Å, 1 B at 2.27 Å and 3 N at 2.29 Å."}}, "path": {"about": "Structures and energies here are r²SCAN's as relaxed, before the final single points, and energies count from form A. A letter stands for all of a form's copies by symmetry, and a hop may be taken either way. Up to five of the lowest forms are listed, with those on the path. Other atoms than those named may lie well off their sites.", "forms": {"A": {"r2SCAN_energy_eV": 0.0, "is": "In on a site of B, with a displaced B atom 3.1 Å from it. Nearest to the guest are 4 N at 1.90 to 1.92 Å."}, "B": {"r2SCAN_energy_eV": 0.76, "is": "In 0.3 Å from a site of B, with a displaced B atom 2.2 Å from it. Nearest to the guest are 4 N at 1.85 to 2.02 Å and 1 B at 2.21 Å."}, "C": {"r2SCAN_energy_eV": 4.05, "is": "In between the sites. Nearest to the guest are 3 N at 1.90 Å, 3 B at 2.07 Å, 1 B at 2.27 Å and 3 N at 2.29 Å."}}, "hops": [{"hop": 1, "between": ["A", "B"], "largest_moves": "B by 2.5 Å", "r2SCAN_energies_along_it_eV": [0.0, 0.71, 2.1, 2.4, 3.1, 2.43, 1.23, 0.76]}, {"hop": 2, "between": ["C", "B"], "largest_moves": "B by 1.5 Å and In by 1.4 Å", "r2SCAN_energies_along_it_eV": [4.05, 4.79, 3.79, 2.55, 1.29, 0.76], "is_the_highest": true}], "a_sequence_of_hops_that_repeats": [1, 2, 2, 1], "at_the_highest_saddle": "Nearest to the guest are 4 N at 1.89 to 2.06 Å, 4 B at 2.09 to 2.19 Å and 2 N at 2.27 to 2.29 Å."}, "r2SCAN_as_relaxed_by_sites_in_the_supercell_eV": {"128": 4.9, "432": 4.79, "128, for the larger cell's form and saddle": 4.9}, "structures": {"about": "The cells are the host's r²SCAN ones. The atoms are those within 4.5 Å of the guest, in Å from it, as r²SCAN relaxed them. The saddle needn't lie beside the lowest form.", "space_group": "F-43m (216)", "conventional_cell_ang": [[3.61, 0.0, 0.0], [0.0, 3.61, 0.0], [0.0, 0.0, 3.61]], "supercell_ang": [[0.0, 10.829, 10.829], [10.829, 0.0, 10.829], [10.829, 10.829, 0.0]], "lowest_form": ["In 0.00 0.00 0.00", "N -1.10 -1.10 -1.09", "N -1.11 1.11 1.11", "N 1.11 1.11 -1.11", "N 1.11 -1.11 1.11", "B -1.86 -0.02 -1.86", "B -0.02 -1.86 -1.86", "B -1.86 -1.86 -0.02", "B 0.03 1.88 -1.88", "B -1.88 1.88 0.04", "B 1.88 0.03 -1.88", "B 1.88 -1.88 0.04", "B 0.03 -1.88 1.88", "B -1.88 0.03 1.88", "B 1.89 1.89 -0.18", "B 1.89 -0.19 1.89", "B -0.19 1.89 1.89", "N -0.89 0.92 -2.70", "N 0.92 -0.89 -2.70", "N -2.70 0.92 -0.89", "N 0.92 -2.70 -0.89", "N -2.70 -0.89 0.92", "N -0.89 -2.70 0.92", "N -0.88 2.73 -0.88", "N 2.73 -0.89 -0.88", "N -0.89 -0.89 2.73", "N 0.95 2.71 0.95", "N 2.71 0.95 0.95", "N 0.95 0.95 2.71", "B 1.80 1.80 1.81", "B 0.01 0.01 -3.61", "B -3.61 0.01 0.02", "B 0.01 -3.61 0.02", "B -0.05 3.69 -0.05", "B 3.69 -0.05 -0.05", "B -0.05 -0.05 3.69", "N -2.75 -0.90 -2.74", "N -0.89 -2.75 -2.74", "N -2.75 -2.75 -0.89", "N 0.92 2.77 -2.75", "N 2.77 0.92 -2.75", "N -2.75 2.77 0.92", "N 2.77 -2.75 0.92", "N 0.92 -2.75 2.77", "N -2.75 0.92 2.78", "N 2.78 2.78 -0.92", "N 2.78 -0.92 2.78", "N -0.92 2.78 2.78", "B -1.80 1.82 -3.61", "B -3.61 1.82 -1.79", "B 1.82 -1.80 -3.61", "B 1.82 -3.61 -1.79", "B -3.61 -1.80 1.83", "B -1.80 -3.61 1.83", "B -1.81 -1.81 -3.62", "B -3.62 -1.81 -1.80", "B -1.81 -3.62 -1.80", "B -1.81 3.64 -1.81", "B 3.64 -1.81 -1.81", "B -1.81 -1.81 3.64", "B 1.83 1.83 -3.63", "B -3.63 1.83 1.83", "B 1.83 -3.64 1.83", "B 1.82 3.66 -1.83", "B 3.66 1.82 -1.84", "B -1.84 3.66 1.83", "B 3.66 -1.84 1.82", "B 1.82 -1.84 3.67", "B -1.84 1.82 3.67"], "highest_saddle": ["In 0.00 0.00 0.00", "N 1.76 0.67 -0.12", "N -0.30 -1.87 0.22", "N -0.53 0.31 -1.94", "N -0.47 0.43 1.97", "B 0.36 -1.50 1.41", "B 0.92 1.71 -0.77", "B -1.68 -0.33 -1.26", "B -1.34 1.38 1.03", "N -2.23 0.39 -0.01", "N -0.30 2.27 0.04", "N 1.42 -1.40 -1.73", "B 2.46 -0.46 -0.92", "B 0.60 -2.48 -0.87", "B 0.51 -0.55 -2.73", "N 1.59 -1.50 1.90", "B 2.47 1.37 0.98", "B -1.39 -2.50 1.00", "B 0.55 1.30 2.77", "B -1.33 -0.53 2.80", "N -2.19 -1.45 1.85", "N 1.47 2.21 1.85", "N -2.23 -1.49 -1.81", "B -3.11 -0.55 0.94", "B -1.31 1.35 -2.75", "N 1.52 2.30 -1.87", "B 0.59 3.16 0.99", "B -1.26 3.14 -0.90", "B -3.14 1.35 -0.91", "B 2.44 -2.40 0.91", "N 3.27 -1.41 0.03", "N -2.17 2.21 -1.78", "N 1.51 -3.30 0.04", "N -2.20 2.23 1.85", "B 2.40 -0.49 2.78", "N -0.36 -3.26 -1.78", "N 3.28 0.40 1.85", "B -1.25 -2.36 -2.71", "N 3.32 0.40 -1.82", "B 2.40 1.29 -2.72", "B 0.50 -2.47 2.93", "N -0.38 -3.32 1.92", "N 1.44 0.39 -3.57", "N -0.37 -1.45 -3.60", "N 1.45 0.37 3.64", "N -0.37 -1.44 3.67", "N -2.22 -3.29 0.04", "B -3.12 -2.37 -0.86", "N 3.34 2.27 0.05", "B 2.45 3.19 -0.85", "B 0.55 3.15 -2.72", "B -3.15 -0.49 -2.76", "N -0.36 2.21 -3.59", "N -3.98 -1.43 0.03", "B 2.36 -2.33 -2.67", "N -2.21 0.40 -3.62", "N -0.35 2.20 3.66", "N 1.48 4.03 0.04", "N -2.19 0.37 3.67", "B 4.18 -0.51 0.94", "B -3.09 1.28 2.76", "B 0.57 -4.20 0.95", "B -1.25 3.12 2.77", "N -3.97 0.38 1.84", "N -3.99 0.40 -1.79", "N -0.35 4.01 -1.78", "N -0.35 4.01 1.85", "B -1.27 -4.17 -0.87", "B -3.09 3.12 0.93", "B 4.21 1.31 -0.88"]}, "notes_on_the_results": {"doubts": ["In r²SCAN a form with the displaced host atom further from the guest, or the host further rearranged, lies up to 0.3 eV below the lowest compact form. It isn't the zero here, so the barrier may be too low by that much, or the defect may break up before it travels."]}, "warnings_in_any_run_including_those_set_aside": {"cutoff_below_recommended": "The cutoff of 420 eV is below the recommended 500 eV.", "neb_end_point": "The last end point has a residual force of 0.116 eV/Å, so the barrier from this end point is underestimated.", "lost_moment": "An atom or the cell lost its initial magnetic moment."}, "run_times": ["a first look at one charge, with several r²SCAN relaxations side by side, in our DFT code (129 atoms): 113 s on 16 vCPUs (AMD EPYC).", "a stretch of the search, which is many r²SCAN relaxations and elastic bands, in our DFT code, 2 runs (129 to 433 atoms): 3,796 to 6,092 s each on 16 vCPUs (AMD EPYC).", "r²SCAN single point, in our DFT code, 2 runs (129 atoms): 16 to 23 s each on 16 vCPUs (AMD EPYC).", "r²SCAN single point, at the higher cutoff and on the finer mesh, in our DFT code, 2 runs (433 atoms): 44 to 60 s each on 16 vCPUs (AMD EPYC).", "relaxations in r²SCAN and then in HSE06, in our DFT code (129 atoms): 38 s on 16 vCPUs (AMD EPYC).", "elastic bands in r²SCAN and then in HSE06, with their ends' relaxations, in our DFT code (129 atoms): 220 s on 16 vCPUs (AMD EPYC).", "HSE06 single point, in our DFT code (129 atoms): 35 s on 16 vCPUs (AMD EPYC).", "r²SCAN single points that test a closed shell against spin-polarised states, in our DFT code, 3 runs (129 to 433 atoms): 40 to 161 s each on 16 vCPUs (AMD EPYC)."]}